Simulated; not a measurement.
{"material": "amorphous SiO₂/largely crystalline HfO₂ with an oxide layer of 75% Rb and 25% Mg", "family": "dipole layers between amorphous silica and largely crystalline hafnia", "design": {"dopant": "Rb", "codopant": "Mg", "share": 25}, "added_cations_1e14_per_cm2": {"Mg": 1.81, "Rb": 5.44}, "method": "Learned potentials made this structure. NEP89 quenched the two films, and PET-MAD relaxed them, and then, with every mass set to 25 u, melted the middle of the stack at 5000 K, held it at 3200 K for 4.5 ps, cooled it to 1400 K in 9 ps and then to 100 K, and relaxed it. r²SCAN at 500 eV (PAW, Γ point, dipole correction) then relaxed it for up to 12 steps, towards 0.12 eV/Å. Atoms tagged 0 stayed where the potentials put them, and those tagged 2 moved as one body. The undoped stacks' and crystalline oxides' values were calculated beforehand in the DFT code, with the same PAW files. A threshold shift is the vacuum step of a blank, which is the same stack with a layer of HfO₂, less this stack's.", "check_against_measurements": "This method missed its check: for six elements, differences between mean shifts were 0.32 V off, where 0.25 was allowed and predicting no change gives 0.44. That supports a large change's direction, and not its size. The other quantities are unchecked. No measured shift was compared for Rb.", "limits": "There is no silicon channel, gate metal or fixed charge, and the layer was put at the interface by hand. The potentials have no explicit long-range electrostatics. PET-MAD's energies favour large dipoles more than r²SCAN's do, so it probably exaggerates differences between layers. The slab's free faces can set its gap. The melt's height is fixed by an assumed volume for each oxide, which the added thickness mostly repeats.", "note": "This is one small glass. Its step scatters from glass to glass by 0.6 to 1.2 V, depending on the layer, so only the mean of many is a prediction. A state's shares are as the DFT code divides it among the atoms, and another division would give other shares.", "zero_of_the_shifts": "The blank only adds HfO₂ to HfO₂, which should shift nothing, yet its vacuum step lies 0.26 ± 0.05 V from that of the stack with no layer, for an unknown cause. So the zero of these shifts is unsure by about that much, and those from the blank were mostly more negative than the measured ones.", "threshold_shift_of_all_cells_V": {"mean": -1.719, "standard_error": 0.12, "cells": 122, "mean_from_the_stack_with_no_layer": -1.463}, "r2SCAN": {"vacuum_step_hafnia_less_silica_eV": 1.343, "slab_gap_eV": 1.741, "highest_filled_state_shares": {"O": 0.95, "Si": 0.0, "Hf": 0.04, "Rb": 0.0, "Mg": 0.01}, "lowest_empty_state_shares": {"O": 0.55, "Si": 0.41, "Hf": 0.0, "Rb": 0.04, "Mg": 0.0}, "threshold_shift_V": -3.271, "largest_force_left_eV_per_angstrom": 0.607, "dopants": {"Mg": {"effective_coordination_number": 4.89, "oxygen_bond_angstrom": 2.02, "share_of_its_oxygens_on_Si": 0.22, "share_of_its_oxygens_on_Hf": 0.78}, "Rb": {"effective_coordination_number": 4.88, "oxygen_bond_angstrom": 2.845, "share_of_its_oxygens_on_Si": 0.52, "share_of_its_oxygens_on_Hf": 0.52}}, "Si_O_Si_bridges": 45, "oxygens_on_one_Si": 5, "O_O_bonds": 0}, "structure_from_the_learned_potentials": {"cell_angstrom": [10.5, 10.5, 29.0], "elements": "O O O O Si O O Si Si Si O O Si O O O O Si Si O O O O O Si Si O Si O O O O O Si Si Si O Si Si Si Si O O O O O O Si O O O O O O O O O O Si Si Si O O Si O O Si O O O Si O O O O O Hf O O Hf O O O O Hf O O O O O O O Hf O Hf O Hf O O Hf O O Hf Hf Hf Hf O Hf Hf O O Hf O O Hf O O O O O O Hf Hf O Hf O O O O O Hf Hf Hf O O Hf O Hf O O Hf O O O O Rb O Mg Rb O Rb Rb O O Rb Mg Rb", "tags": "1011010000011000100100010110010101111111100011011001010111101110100100012111122221221221111122111222111211122112121221212111211212122222122112221111111111111", "positions_angstrom": [[2.589, 6.68, 9.945], [8.428, 9.501, 7.351], [1.177, 2.498, 9.573], [0.233, 5.9, 12.91], [6.46, 1.243, 5.874], [4.716, 5.088, 10.194], [7.334, 5.438, 5.591], [0.918, 10.482, 6.389], [5.293, 10.36, 8.119], [8.407, 6.592, 6.05], [3.147, 2.494, 5.958], [8.616, 4.495, 11.737], [6.01, 8.843, 10.656], [2.041, 4.934, 5.928], [6.105, 4.55, 7.841], [6.341, 0.931, 7.467], [5.322, 10.193, 9.744], [0.314, 2.493, 8.201], [7.405, 8.448, 8.046], [2.126, 10.192, 10.083], [0.814, 1.424, 7.111], [8.409, 8.034, 5.219], [5.873, 8.886, 7.658], [3.173, 5.94, 12.281], [0.693, 5.272, 6.795], [2.893, 0.398, 11.404], [4.351, 1.219, 11.305], [3.574, 0.929, 6.003], [9.287, 2.164, 8.594], [5.285, 2.638, 9.409], [3.861, 0.274, 7.478], [3.054, 9.976, 12.725], [2.281, 0.068, 5.491], [0.806, 9.592, 9.232], [1.843, 6.356, 13.266], [10.208, 4.975, 11.714], [6.658, 4.795, 13.553], [1.045, 6.648, 9.53], [8.942, 1.181, 9.843], [7.2, 4.032, 12.34], [2.086, 9.183, 13.868], [7.872, 6.982, 7.542], [10.147, 10.115, 5.44], [5.003, 0.852, 5.204], [6.428, 9.37, 12.059], [0.464, 8.123, 9.805], [0.218, 3.897, 7.46], [5.813, 1.654, 10.569], [1.817, 1.501, 11.902], [9.927, 5.966, 6.024], [1.153, 6.205, 8.023], [4.884, 7.624, 10.806], [7.592, 0.254, 5.214], [2.172, 5.872, 14.729], [3.555, 4.084, 7.968], [7.355, 1.083, 10.164], [0.894, 7.848, 19.812], [6.44, 2.766, 11.749], [0.703, 2.322, 11.121], [6.264, 4.364, 6.209], [3.861, 6.344, 10.84], [9.897, 10.365, 9.596], [0.004, 5.653, 10.291], [4.898, 4.13, 8.882], [9.673, 1.756, 11.2], [6.743, 2.852, 5.76], [3.355, 4.049, 6.342], [0.651, 3.699, 11.919], [0.94, 9.397, 7.593], [4.732, 4.597, 5.654], [8.635, 9.6, 5.742], [7.293, 8.416, 9.689], [4.662, 9.593, 21.98], [0.208, 7.766, 16.406], [3.218, 6.597, 17.791], [2.976, 4.36, 20.052], [9.808, 1.286, 18.383], [7.431, 0.846, 23.74], [2.133, 9.591, 21.774], [0.891, 2.593, 23.362], [7.43, 7.849, 23.752], [8.467, 0.839, 20.151], [7.43, 4.342, 23.746], [4.987, 4.347, 23.788], [6.863, 9.63, 16.627], [4.987, 7.841, 23.791], [4.666, 2.595, 21.975], [0.04, 9.642, 18.184], [0.731, 9.938, 14.316], [8.676, 4.393, 20.265], [3.142, 9.555, 18.075], [8.595, 5.919, 18.084], [6.136, 2.594, 23.369], [9.909, 9.592, 21.983], [4.406, 0.787, 18.078], [6.063, 7.489, 19.572], [7.231, 2.821, 19.659], [4.988, 0.846, 23.791], [7.382, 6.102, 21.791], [6.134, 9.593, 23.372], [8.274, 9.481, 15.167], [3.393, 7.872, 20.135], [10.089, 9.732, 16.027], [0.885, 6.094, 23.365], [2.158, 2.503, 19.572], [1.805, 9.658, 19.633], [5.648, 7.986, 16.601], [3.547, 7.843, 22.26], [6.13, 6.094, 23.372], [2.952, 8.65, 15.072], [3.088, 2.257, 17.794], [8.794, 7.845, 22.273], [8.493, 2.874, 18.146], [7.38, 9.595, 21.787], [7.381, 6.035, 19.682], [4.664, 6.095, 21.972], [10.243, 4.347, 23.793], [6.188, 4.526, 19.393], [2.184, 7.846, 23.738], [5.784, 9.77, 18.677], [9.91, 6.097, 21.979], [2.204, 6.211, 19.579], [7.6, 9.515, 19.517], [3.336, 0.779, 20.087], [3.55, 4.344, 22.257], [8.043, 0.277, 17.801], [5.405, 0.514, 16.345], [2.137, 2.596, 21.774], [8.698, 7.848, 20.162], [2.184, 4.34, 23.731], [4.599, 8.039, 18.352], [3.552, 0.844, 22.257], [8.798, 4.346, 22.272], [10.244, 0.845, 23.791], [9.913, 2.597, 21.979], [0.889, 9.591, 23.364], [0.643, 5.773, 18.433], [8.801, 0.845, 22.269], [2.184, 0.841, 23.728], [5.673, 1.932, 18.988], [9.96, 7.522, 18.362], [2.134, 6.1, 21.778], [10.241, 7.842, 23.796], [7.386, 2.599, 21.785], [1.611, 7.921, 12.916], [1.414, 3.134, 15.746], [10.343, 1.123, 16.454], [9.732, 4.387, 18.587], [9.258, 9.05, 12.378], [0.804, 0.895, 19.827], [8.343, 6.356, 15.457], [5.175, 7.413, 13.972], [8.135, 8.407, 17.788], [0.551, 2.998, 18.528], [5.431, 0.821, 13.821], [2.127, 7.215, 16.204], [4.853, 4.29, 17.136]]}, "structure_after_r2SCAN": {"cell_angstrom": [10.5, 10.5, 29.0], "elements": "O O O O Si O O Si Si Si O O Si O O O O Si Si O O O O O Si Si O Si O O O O O Si Si Si O Si Si Si Si O O O O O O Si O O O O O O O O O O Si Si Si O O Si O O Si O O O Si O O O O O Hf O O Hf O O O O Hf O O O O O O O Hf O Hf O Hf O O Hf O O Hf Hf Hf Hf O Hf Hf O O Hf O O Hf O O O O O O Hf Hf O Hf O O O O O Hf Hf Hf O O Hf O Hf O O Hf O O O O Rb O Mg Rb O Rb Rb O O Rb Mg Rb", "tags": "1011010000011000100100010110010101111111100011011001010111101110100100012111122221221221111122111222111211122112121221212111211212122222122112221111111111111", "positions_angstrom": [[2.79, 6.834, 9.827], [8.428, 9.501, 7.351], [1.226, 2.539, 9.528], [0.632, 5.836, 13.118], [6.46, 1.243, 5.874], [4.716, 5.1, 10.159], [7.334, 5.438, 5.591], [0.918, 10.482, 6.389], [5.293, 10.36, 8.119], [8.407, 6.592, 6.05], [3.147, 2.494, 5.958], [8.954, 4.585, 11.948], [6.11, 8.896, 10.665], [2.041, 4.934, 5.928], [6.105, 4.55, 7.841], [6.341, 0.931, 7.467], [5.237, 10.059, 9.722], [0.314, 2.493, 8.201], [7.405, 8.448, 8.046], [2.279, 10.267, 9.874], [0.814, 1.424, 7.111], [8.409, 8.034, 5.219], [5.873, 8.886, 7.658], [3.318, 6.053, 12.238], [0.693, 5.272, 6.795], [3.186, 0.391, 11.184], [4.632, 1.307, 11.328], [3.574, 0.929, 6.003], [9.287, 2.164, 8.594], [5.424, 2.71, 9.443], [3.861, 0.274, 7.478], [3.416, 9.751, 12.268], [2.281, 0.068, 5.491], [0.903, 9.626, 9.22], [2.17, 6.486, 13.39], [10.559, 4.996, 11.884], [7.016, 4.815, 13.816], [1.216, 6.693, 9.54], [9.034, 1.214, 9.893], [7.552, 4.113, 12.567], [2.649, 9.28, 13.701], [7.872, 6.982, 7.542], [10.147, 10.115, 5.44], [5.003, 0.852, 5.204], [6.621, 9.413, 12.04], [0.597, 8.158, 9.811], [0.218, 3.897, 7.46], [6.032, 1.919, 10.703], [2.075, 1.444, 11.735], [9.927, 5.966, 6.024], [1.153, 6.205, 8.023], [5.121, 7.577, 10.828], [7.592, 0.254, 5.214], [2.713, 6.113, 14.819], [3.555, 4.084, 7.968], [7.441, 1.143, 10.236], [2.442, 8.666, 19.642], [6.714, 2.997, 11.797], [0.898, 2.308, 11.111], [6.264, 4.364, 6.209], [3.994, 6.423, 10.806], [9.999, 10.406, 9.61], [0.322, 5.707, 10.464], [4.898, 4.13, 8.882], [9.837, 1.79, 11.211], [6.743, 2.852, 5.76], [3.355, 4.049, 6.342], [0.931, 3.658, 11.947], [0.94, 9.397, 7.593], [4.732, 4.597, 5.654], [8.635, 9.6, 5.742], [7.376, 8.482, 9.663], [6.259, 10.49, 21.755], [1.484, 8.634, 16.279], [4.76, 7.393, 17.504], [4.536, 5.268, 19.834], [11.438, 2.205, 18.157], [9.028, 1.744, 23.514], [3.73, 10.488, 21.548], [2.488, 3.49, 23.137], [9.027, 8.746, 23.526], [10.056, 1.743, 19.854], [9.027, 5.239, 23.521], [6.584, 5.244, 23.563], [8.172, 10.65, 16.326], [6.584, 8.738, 23.566], [6.263, 3.492, 21.75], [1.384, 10.477, 18.235], [1.668, 10.425, 14.164], [10.297, 5.274, 20.026], [4.621, 10.48, 17.862], [10.134, 6.798, 17.911], [7.732, 3.491, 23.143], [11.506, 10.49, 21.758], [5.945, 1.691, 18.011], [7.529, 8.186, 19.033], [8.886, 3.674, 19.454], [6.586, 1.743, 23.566], [8.979, 6.999, 21.565], [7.731, 10.49, 23.146], [9.472, 10.419, 14.869], [4.964, 8.748, 19.857], [11.168, 10.511, 16.04], [2.482, 6.991, 23.139], [3.724, 3.426, 19.383], [3.308, 10.515, 19.458], [6.951, 9.046, 16.139], [5.144, 8.74, 22.034], [7.727, 6.991, 23.146], [3.779, 8.746, 14.677], [4.724, 3.2, 17.65], [10.392, 8.742, 22.048], [10.104, 3.756, 17.891], [8.977, 10.492, 21.561], [8.882, 6.872, 19.497], [6.261, 6.993, 21.746], [11.84, 5.244, 23.568], [7.761, 5.322, 19.206], [3.781, 8.744, 23.512], [7.367, 10.608, 18.386], [11.508, 6.994, 21.753], [3.791, 7.099, 19.362], [9.236, 10.462, 19.164], [4.906, 1.678, 19.885], [5.147, 5.242, 22.031], [9.675, 1.186, 17.36], [6.781, 1.577, 16.133], [3.734, 3.493, 21.548], [10.154, 8.748, 19.903], [3.781, 5.238, 23.506], [6.038, 8.904, 17.986], [5.149, 1.741, 22.032], [10.395, 5.243, 22.046], [11.841, 1.742, 23.566], [11.51, 3.494, 21.754], [2.486, 10.488, 23.138], [2.275, 6.713, 18.038], [10.398, 1.742, 22.043], [3.781, 1.739, 23.502], [7.345, 2.711, 18.844], [11.454, 8.371, 18.233], [3.731, 6.997, 21.553], [11.838, 8.739, 23.57], [8.983, 3.496, 21.56], [1.752, 8.023, 13.103], [3.24, 3.471, 15.385], [12.068, 1.771, 16.309], [11.331, 5.285, 18.308], [9.733, 9.433, 12.467], [2.398, 1.811, 19.612], [9.472, 7.334, 15.425], [5.963, 7.442, 13.989], [9.668, 9.341, 17.4], [2.165, 3.908, 18.262], [5.318, 0.387, 14.127], [3.122, 7.496, 16.209], [6.557, 5.017, 16.885]]}, "run_times": ["melt and quench of 2 cells with the learned potential PET-MAD, 64 runs (157 atoms): 2,213 to 6,063 s each on 4 vCPUs (AMD EPYC, Intel Xeon).", "r²SCAN relaxation, 122 runs (157 atoms): 121 to 1,077 s each on 16 vCPUs (AMD EPYC, Intel Xeon).", "HSE06 single point, 4 runs (157 atoms): 434 to 821 s each on 16 vCPUs (AMD EPYC, Intel Xeon)."]}